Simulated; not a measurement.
{"formula": "HfMoIr6", "space_group": "P4/mmm", "property": "orbital make-up of the electronic states", "method": {"name": "r²SCAN, with Löwdin's projections of the states", "program": "our DFT code", "known_error": "In our tests on 61 crystals, our DFT code and VASP agreed within 0.05 eV on a centre and 1 point on a share nine times in ten, but another choice of orbitals often changes a share by 10 to 60% of itself, and typically moves a centre by 0.1 eV, or by 0.3 for an early metal's d and 0.7 for a metal's p."}, "notes": ["Our DFT code projects the states on free atoms' orbitals, made orthogonal by Löwdin's method, and our own script averages over energy, so counts and shares are approximate.", "A shell's centre is the mean energy of the middle 80% of its filled states, over all its element's atoms, and its marks are the means around their 10% and 90% points. Its count includes its share of the bonds, so a formally empty shell has one too.", "Energies are from the Fermi level, and states are counted down to −12 eV, or −17 for Hf 5d and Mo 4d. A shell may have gaps between its marks, so its centre is a mean and needn't be a level. Weight in a distant band can pull a mark far out, and the centre too.", "Densities of states are of both spins, and are converged to about 5%, except beside narrow peaks and in dips. Those at the Fermi level are averaged over about 0.1 eV, so beside a steep edge they take in its tail.", "The rest of the states lies in shells that aren't named, such as most elements' outer s, or in no orbital, as between the atoms. Most metals' empty p shells aren't projected on, so their neighbours' counts and shares take in part of that weight.", "These states are calculated without spin–orbit coupling, which would split Hf 5d and Ir 5d."], "structure": {"cell": {"a": 5.529, "c": 3.89}, "sites": [["Hf", "1a", 0, 0, 0], ["Mo", "1c", 0.5, 0.5, 0], ["Ir", "2f", 0, 0.5, 0], ["Ir", "4k", 0.2577, 0.2577, 0.5]], "relaxed_in": "r²SCAN", "starting_structure": "a calculated one from the Alexandria database"}, "values": {"filled_shells": {"Hf 5d": {"electrons_per_atom": 3.1, "centre_eV": -3.72, "lower_mark_eV": -6.6, "upper_mark_eV": -1.1}, "Mo 4d": {"electrons_per_atom": 5.1, "centre_eV": -3.83, "lower_mark_eV": -6.6, "upper_mark_eV": -1.2}, "Ir 5d": {"electrons_per_atom": 7.9, "centre_eV": -3.59, "lower_mark_eV": -6.2, "upper_mark_eV": -1.1}}, "states_at_the_fermi_level_per_eV_per_atom": 0.33, "mean_states_per_eV_per_atom_in_ranges_from_the_fermi_level": {"−1.5 to 0 eV": 0.78, "−0.3 to 0 eV": 0.42, "0 to 0.3 eV": 0.33, "0 to 1.5 eV": 0.79}, "shares_at_the_fermi_level_percent": {"Ir 5d": 75, "Mo 4d": 10, "Hf 5d": 4, "the rest": 10}, "states_at_the_fermi_level_per_eV_per_atom_of_its_element": {"Hf 5d": 0.12, "Mo 4d": 0.28, "Ir 5d": 0.33}}, "ground_state": {"method": "r²SCAN", "program": "our DFT code", "energy_above_hull_meV_per_atom": 0, "magnetic_order": "none"}, "notes_on_the_results": {"notes": ["Within 1.5 eV of the Fermi level the density of states, per eV and atom and averaged over about 0.1 eV, is highest (1.35) at +1.45 eV. Within 1.5 eV of the Fermi level it is lowest (0.31) at +0.10 eV."]}, "run_times": {"this_property": ["Our DFT code, r²SCAN single point with density of states (8 atoms, 441 k-points, 2,448-point k-mesh for the density of states): 19 s on 16 vCPUs (AMD EPYC)."]}}